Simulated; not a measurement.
{"formula": "V12IrGa3", "space_group": "Pmmm", "property": "a calculation that gave no result", "of": {"calculation": "magnetocrystalline anisotropy", "settings": {"functional": "r2SCAN", "self-consistent": false}}, "method": {"name": "magnetocrystalline anisotropy, for the crystal as relaxed in r²SCAN", "program": "dft"}, "caution": "The crystal's structure or ground state is in some doubt; see the notes after the results.", "structure": {"cell": {"a": 4.745, "b": 4.768, "c": 9.531}, "sites": [["V", "2i", 0.2526, 0, 0], ["V", "2j", 0.251, 0, 0.5], ["V", "2r", 0, 0.5, 0.1196], ["V", "2r", 0, 0.5, 0.3696], ["V", "4v", 0.5, 0.2548, 0.2483], ["Ir", "1f", 0.5, 0.5, 0], ["Ga", "1h", 0.5, 0.5, 0.5], ["Ga", "2q", 0, 0, 0.2502]], "relaxed_in": "r²SCAN", "starting_structure": "a calculated one from the Alexandria database"}, "ground_state": {"method": "r²SCAN", "program": "dft", "energy_above_hull_meV_per_atom": 25, "magnetic_order": "antiferromagnetic", "kind_of_order_is_decided_in_this_method": false}, "notes_on_the_results": {"notes": ["The anisotropy is not settled, since the spins' response to spin–orbit coupling comes out unstable. An unstable response may be the method's fault, or the calculated collinear order may be no minimum.", "The remaining notes are on the crystal's structure and ground state.", "The magnetic order is undecided, since the lowest states are too close to rank with confidence. DFT often gives a metal weak moments that the real one lacks, so this one's may not be real.", "In its magnetic order, a distortion strains the crystal by up to 0.5% and shifts atoms by up to 0.05 Å, which is averaged out in the structure that is given."]}, "run_times": {"this_calculation": ["r²SCAN single point with force-theorem magnetic anisotropy (16 atoms, 192 k-points, spin-polarised): 4.8 min on 16 vCPUs (AMD EPYC).", "pymatgen, Ewald sums of magnetic dipoles: 1 s on 4 vCPUs (AMD EPYC).", "r²SCAN single point with force-theorem magnetic anisotropy, stopped by an error, 2 runs (16 atoms, 192 k-points, 1,536-point k-mesh for the non-self-consistent bands, spin-polarised): 12 min each on 16 vCPUs (AMD EPYC).", "r²SCAN single point with force-theorem magnetic anisotropy, stopped by an error (16 atoms, 192 k-points, 1,536-point k-mesh for the non-self-consistent bands, spin-polarised): 8.1 min on 32 vCPUs (AMD EPYC).", "Together these used 12 vCPU-hours."]}}